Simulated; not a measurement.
{"formula": "CeCu2Ge2", "space_group": "I4/mmm", "property": "optical response and colour of a metal", "method": {"name": "r²SCAN", "program": "dft", "known_error": "In our tests on 21 metals, its reflectance near 633 nm missed the measured one by 4 percentage points in the median, but by 19 to 28 in copper, TiN and AuAl₂, and in an earlier test by 38 in VN."}, "notes": ["The spectrum is that of independent particles, without local fields or spin–orbit coupling. The free electrons' damping isn't calculated, but taken as 0.1 eV. The transitions between bands are smeared by 0.1 eV, and their lifetimes, which would smooth peaks and dips, are left out.", "A reflectance is a flat surface's at normal incidence, and the colour is that of its mirror reflection in daylight. They and ε are means over polarisations. The film is free-standing and has that mean ε, and the sunlight is AM1.5G. The sphere is far smaller than the wavelength, and a value for a range is a mean over photon energy.", "The lowest plasmon is taken as the first energy at which ε₁ rises through zero with an ε₂ under 2, or under 5 if that zero is sharp. The strongest peak of energy loss can lie far higher. Over 8 eV ε₁ often grazes zero, so the plasmon can be many eV wide, and another zero could have counted. Its energy hasn't been tested against measurement.", "The remaining notes are on the crystal's structure and ground state.", "r²SCAN leaves the 4f electron of trivalent Ce at the Fermi level, which can make an insulator a metal. A partly filled 4f shell has several states in r²SCAN, and a calculation can end in one that is up to 0.1 eV per atom above the lowest.", "r²SCAN can give a metal moments that are too large, or that the real one lacks, and can choose the wrong order."], "caution": "The crystal's structure or ground state is in some doubt; see the notes after the results.", "values": {"unscreened_plasma_energy_of_free_electrons_eV": 3.27, "polarisation_of_plasmon_and_onset": "across c", "lowest_plasmon_eV": 15.32, "interband_onset_eV": null, "reflectance_percent": {"450 nm": 49, "550 nm": 50, "633 nm": 53, "650 nm": 54}, "permittivity_at_633_nm": {"ε1": 0.15, "ε2": 19}, "interband_ε2": {"0.5 eV": 41, "0.75 eV": 57, "1 eV": 35, "1.25 eV": 28, "1.5 eV": 24, "2 eV": 18, "3 eV": 13, "5 eV": 10}, "colour_CIELAB": {"L*": 76, "a*": 1, "b*": 2, "C*": 2}, "sunlight_absorbed_by_an_opaque_piece_percent": 45, "daylight_through_a_10_nm_film_percent": 26, "width_of_hyperbolic_range_eV": null, "absorption_of_a_small_sphere_in_water_um2_per_um3": {"400 to 700 nm": 16, "700 to 1350 nm": 5.5}, "mean_interband_ε2_from_800_to_2500_nm": 39}, "measured": ["Measured on Ce(CuGe)2 (I4/mmm): plasma energy 5.28 eV (film, 295 K, FTIR transmission up to 7000 cm-1)."], "structure": {"cell": {"a": 4.145, "c": 10.219}, "sites": [["Ce", "2a", 0, 0, 0], ["Cu", "4d", 0, 0.5, 0.25], ["Ge", "4e", 0, 0, 0.3769]], "relaxed_in": "r²SCAN", "starting_structure": "a calculated one from the Materials Project"}, "ground_state": {"method": "r²SCAN", "program": "dft", "energy_above_hull_meV_per_atom": 0, "magnetic_order": "antiferromagnetic"}, "notes_on_the_results": {"notes": ["The free electrons' plasma energy is 3.27 eV (3.4 across c and 3.0 along c). The plasmon is given for light polarised across c, where the crystal conducts best. That polarisation's ε₁ first rises through zero at 0.43 eV, but with an ε₂ of 39 that is too damped to count as a plasmon. The lowest zero that is sharp, or has little loss, is the plasmon at 15.32 eV.", "Up to 8 eV, the mean ε₂ of the transitions between bands has local peaks of 65 at 0.7 eV and 11 at 4.6 eV. For light polarised across c, the ε₂ of the transitions between bands is already over 1 at 0.3 eV, the lowest energy that is looked at, so no onset is given. A clear window, in which it stays under 1 just above the plasmon, is looked for only where the plasmon lies under 5 eV.", "At 633 nm, by axis, ε is 3.0 + 19i across c and −5.6 + 20i along c. Depending on the polarisation, it reflects 50% across c and 60% along c, a contrast of 10 points.", "The absorption of a small sphere of it in water has no strong, clear peak between 0.5 and 5 eV, but rises to 45 μm² per μm³ by 5 eV. The sphere's plasmon needs ε₁ near −3.5 and a small ε₂.", "From 1.39 eV to 2.83 eV, ε₁ is negative for one polarisation and positive for another, and that is the widest of several such stretches. But to count as hyperbolic it has to be larger in size than ε₂ in both, and no such range is 0.05 eV wide. Within that stretch it comes nearest at 1.80 eV, where ε is 5.5 + 19i across c and −6.6 + 23i along c.", "r²SCAN puts the filled d bands of Cu too high, so any transitions from them begin too low, in a true metal by some tenths of an eV. These are the figures of the magnetic order that is given, and can change much with that order. The plasma energy and colour can be far off if the moments are false. Correlation, which makes the electrons of a narrow f band heavier, is left out, so the real plasma energies are probably lower. Its magnetic order, with its orbitals, has less symmetry than the structure, and so adds to any difference between polarisations. Domains, or warmth, would average that part out. r²SCAN misplaces the f levels of Ce, so the transitions from or to them are unreliable.", "The order of its spins splits polarisations that the structure makes alike, so its contrast between polarisations and any hyperbolic range may owe something to that order, and aren't given as values.", "The remaining notes are on the crystal's structure and ground state.", "Learned potentials relaxed some other structures of this formula and put them higher, and DFT didn't calculate them, so one may still be lower."]}, "run_times": {"this_property": ["r²SCAN single point with independent-particle optics (10 atoms, 480 k-points, 76 empty bands, spin-polarised): 48 min on 16 vCPUs (AMD EPYC)."]}}